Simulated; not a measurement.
{"formula": "Y3Al5O12", "space_group": "Ia-3d", "property": "point defect", "of": {"defect": "Ti on Y's site"}, "method": {"name": "r²SCAN supercell at one k-point, searched from several starting structures in PBEsol, relaxed in VASP, given its energies by single points in our DFT code, corrected for its size, and set against HSE06's band edges, with VASP's changes of energy in a larger supercell of 160 atoms", "program": "VASP 6.6.1 for the supercells' structures, with our DFT code for their energies, our DFT code for the band edges and the permittivity, and pydefect 0.10.1 for the correction", "known_error": "Twenty-nine levels of Ti to Cu, nearly all in tetrahedral semiconductors, were 0.2 eV from measured ones on average, but both in gaps of over 3.5 eV were 0.8 too high; formation energies were 0.5 eV off for Schottky and Frenkel pairs, nearly all in halides, and a like calculation of neutral oxygen vacancies was 0.8 eV off; those tests had no larger supercell. This method failed a later check on 3d metals on a host atom's site, though it would have passed without the cases in Ge. It missed 8 of 35 measured levels, and we allowed at most a fifth. With each missed one put at a band edge, it was off by 19% of the gap on average, and a guess of mid-gap by 23%. That leaves out 10 more, which it hadn't been run for. Of the 19 in hosts other than Ge it missed 1, and was off by 10%, against that guess's 24%. All those tests but the oxygen vacancies' had VASP's energies for the supercells, and not our DFT code's. The cells weren't relaxed again in our DFT code, which would usually change the energies only slightly. A capture's relaxation and emission peak are more sensitive to that."}, "notes": ["Where Ti has a partly filled d or f shell, its levels are less sure, since r²SCAN misplaces such a shell.", "Each charge's spin was chosen at a k-point that splits degenerate levels, and in PBEsol unless another came close there, so a higher one may be the true one. Only the nearest neighbours are listed, so longer bonds may be left out. HSE06 often makes so wide a gap too narrow, by a few tenths of an eV or, in the widest, by over 2 eV, so levels may lie further from one edge or both than is given, and one just inside the true gap may be missed. The edges' error also passes into the formation energies of charged states, and of those with a shallow or localised carrier.", "The remaining notes are on the crystal's structure and ground state.", "The gap in r²SCAN is typically 20 to 30% too narrow, by our tests."], "caution": "Some of these results are doubtful; see the notes after them.", "values": {"host_band_gap_eV": 6.25, "stable_charges": [1, 0, -1], "transition_levels": [{"charges": "+1/0", "above_valence_band_eV": 3.27, "below_conduction_band_eV": 2.98}, {"charges": "0/-1", "above_valence_band_eV": 5.06, "below_conduction_band_eV": 1.2}], "formation_energy_with_fermi_level_at_valence_band_top_eV": {"+1": -2.37, "0": 0.9, "-1": 5.96}, "formation_energy_with_fermi_level_in_mid_gap_eV": 0.76, "growth_for_these_energies": {"favours_the_defect": "most", "chemical_potentials_from_elements_at_0_K_eV": {"Ti": -1.0, "Y": -3.16}, "in_equilibrium_with": ["solid Al₂O₃ from the Materials Project", "solid Ti₂O₃ from the Materials Project"]}, "unpaired_electrons": {"+1": 0, "0": 1, "-1": 2}, "capture_of_a_carrier": {"charge_before": 0, "captures": "hole", "zero_phonon_line_eV": 3.27, "relaxation_energy_eV": 0.88, "mean_phonon_energy_meV": 70, "huang_rhys_factor": 12.5, "classical_barrier_to_nonradiative_capture_eV": 1.63, "emission_peak_if_radiative_eV": 2.39, "emission_width_at_300_K_eV": 0.63}}, "structure": {"cell": {"a": 12.01}, "sites": [["Y", "24c", 0.125, 0, 0.25], ["Al", "16a", 0, 0, 0], ["Al", "24d", 0.375, 0, 0.25], ["O", "96h", 0.0307, 0.0504, 0.6489]], "relaxed_in": "r²SCAN", "starting_structure": "a measured one from the Crystallography Open Database"}, "ground_state": {"method": "r²SCAN", "program": "our DFT code", "energy_above_hull_meV_per_atom": 0, "magnetic_order": "none"}, "notes_on_the_results": {"notes": ["Charges from +1 to −1 were calculated, in a supercell of 80 atoms whose images lie 10.4 Å apart. There, at one mean-value k-point, away from Γ, VASP relaxed 14 defect structures with PBEsol, and then, with r²SCAN, the best at each charge that the defect held. A relaxation stops, often at its first step in the second functional, once it is predicted to gain under 4 meV more in the first or 8 meV in the second, and that gain is counted. One that runs out of steps may have up to 50 meV left. The size correction (after Kumagai and Oba) uses a static permittivity of 11.1.", "Aligned by the mean electrostatic potential, HSE06's valence-band top lies 0.84 eV below r²SCAN's, and its conduction-band bottom 0.31 eV above r²SCAN's, whose gap is 5.11 eV with the supercell's settings. Unless it is said below, a deep level stays put while those edges move, so its depth changes by that edge's shift.", "The formation energies and levels are from single points in our DFT code with r²SCAN, at the same k-point, on the structures that VASP relaxed: the perfect cell's and the defect's at charges of +1, 0 and −1. The elements' energies are our DFT code's too, as the chemical potentials are. The structures, the spins, the orbitals that decide which states count, the changes in the larger supercell and the relaxation that follows a capture are VASP's. So are r²SCAN's own gap and band edges above, and the energy by which the perfect crystal traps a carrier, which therefore compares only roughly with the energies here.", "With r²SCAN, VASP also relaxed the states that are stable or nearly so in a larger supercell, of 160 atoms whose images lie 12.0 Å apart, and corrected them likewise. That changed their energies by −0.05 eV at +1, −0.02 eV at 0 and −0.01 eV at −1. The results include those changes, while the structures, the relaxation that follows a capture and any other state's energy are the first cell's. Counting from the valence-band top, the first cell alone gave (+1/0) at 3.24 eV; (0/−1) at 5.04 eV.", "At a charge of +1, it has 8 O at 2.09 to 2.39 Å, where Y had 8 O at 2.31 to 2.44 Å. At a charge of 0, with one unpaired electron and 95% of the atoms' spin on one Ti, it has 8 O at 2.18 to 2.41 Å, where Y had 8 O at 2.31 to 2.44 Å. At a charge of −1, with two unpaired electrons and 96% of the atoms' spin on one Ti, it has 8 O at 2.30 to 2.49 Å, where Y had 8 O at 2.31 to 2.44 Å.", "At a charge of 0 the defect can capture a hole from the valence-band top, which frees 3.27 eV. The atoms then move, by 1.2 amu^½ Å in mass-weighted distance, and give 0.88 eV to phonons, so the emission peaks at 2.39 eV. Of that relaxation, 0.41 eV is the correction for the cell's size, mostly for the ions' polarisation beyond it. The motion and its forces are only those within the cell. By the forces that set off that motion, the phonons' mean energy is 70 meV, and so the Huang–Rhys factor is 12. That makes the band 0.59 eV wide at half its height in the cold, and 0.63 eV at 300 K. The two states' parabolas cross 1.6 eV up, which is the classical barrier to capture without light. Any error in HSE06's gap passes into these energies. Stiff modes rule the phonons' mean energy, so the Huang–Rhys factor is a lower bound. This isn't the light of a transition within Ti's own d or f shells, which wasn't calculated. The hole is taken from its band's edge, though by this method it first traps itself in this crystal, by 0.69 eV, which would lower the zero-phonon line by as much. In our tests in GaN, this method's emission peaks were 0.15 to 0.9 eV too low.", "O₂ is taken as no richer than at 1000 K and 1 bar, and all else is at 0 K. With the Fermi level less than 2.37 eV above the valence-band top, or less than 0.29 eV below the conduction-band bottom, its energy is below zero, so it would form until it had pushed the Fermi level back."]}, "run_times": {"this_property": ["Our DFT code, r²SCAN single point (80 atoms, 3×3×3 k-mesh): 9 s on 16 vCPUs (AMD EPYC).", "Our DFT code, r²SCAN single point, 4 runs (80 atoms, 1 k-point): from 14 s to 45 s (spin-polarised) on 4 vCPUs (Intel Xeon), summing to 1.8 min.", "Our DFT code, HSE06 single point with band energies (80 atoms, 2×2×2 k-mesh, bands at 1 k-point): 2.5 min on 32 vCPUs (AMD EPYC).", "Our DFT code, r²SCAN single point with band energies (80 atoms, 3×3×3 k-mesh, bands at 4 k-points): 14 s on 16 vCPUs (AMD EPYC).", "Our DFT code, r²SCAN DFPT Γ-point phonons, permittivity and Born charges with their ground state (80 atoms, 3×3×3 k-mesh, further k-points of its own for the field's response): 4.8 min on 16 vCPUs (AMD EPYC).", "pydefect, finite-size charge corrections, 17 runs: 1 to 3 s each on 4 vCPUs (AMD EPYC), summing to 38 s.", "Its runs, timed or not, include those on the perfect crystal, and any on an element, but not those behind its hull of competing phases."]}}